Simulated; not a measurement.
{"formula": "Na2Tl3GaI6", "space_group": "C2/m", "property": "orbital make-up of the electronic states", "method": {"name": "r²SCAN+rVV10, with Löwdin's projections of the states", "program": "our DFT code", "known_error": "In our tests on 61 crystals, our DFT code and VASP agreed within 0.05 eV on a centre and 1 point on a share nine times in ten, but another choice of orbitals often changes a share by 10 to 60% of itself, and typically moves a centre by 0.1 eV, or by 0.3 for an early metal's d and 0.7 for a metal's p."}, "notes": ["Our DFT code projects the states on free atoms' orbitals, made orthogonal by Löwdin's method, and our own script averages over energy, so counts and shares are approximate.", "A shell's centre is the mean energy of the middle 80% of its filled states, over all its element's atoms, and its marks are the means around their 10% and 90% points. Its count includes its share of the bonds, so a formally empty shell has one too.", "Energies are from the valence-band top, and states are counted down to −17 eV. A shell may have gaps between its marks, so its centre is a mean and needn't be a level. Weight in a distant band can pull a mark far out, and the centre too.", "The shares of the highest filled and the lowest empty state are means over any states that are degenerate with them. Those within 0.3 eV can differ, since a flatter band nearby can outweigh that state.", "The rest of the states lies in shells that aren't named, such as most elements' outer s, or in no orbital, as between the atoms. Most metals' empty p shells aren't projected on, so their neighbours' counts and shares take in part of that weight.", "These states are calculated without spin–orbit coupling, which would split I 5p and Tl 6p.", "The remaining notes are on the crystal's structure and ground state.", "Without spin–orbit coupling, the gap in r²SCAN+rVV10 of a halide of Tl or Pb is typically about 10% too narrow.", "With spin–orbit coupling a gap in r²SCAN+rVV10 is usually too narrow, so it needn't be nearer the real one than the gap without."], "values": {"filled_shells": {"Tl 6s": {"electrons_per_atom": 2.0, "centre_eV": -4.51, "lower_mark_eV": -5.4, "upper_mark_eV": -1.0}, "Tl 6p": {"electrons_per_atom": 0.9, "centre_eV": null, "lower_mark_eV": null, "upper_mark_eV": -1.6}, "Ga 4s": {"electrons_per_atom": 2.0, "centre_eV": -3.48, "lower_mark_eV": -5.3, "upper_mark_eV": -0.3}, "Ga 4p": {"electrons_per_atom": 1.1, "centre_eV": null, "lower_mark_eV": null, "upper_mark_eV": -1.6}, "I 5p": {"electrons_per_atom": 5.4, "centre_eV": -2.06, "lower_mark_eV": -3.7, "upper_mark_eV": -1.1}}, "shares_within_0.3_eV_of_the_valence_band_top_percent": {"I 5p": 58, "Ga 4s": 27, "Tl 6s": 9, "Tl 6p": 4, "Ga 4p": 1, "the rest": 2}, "shares_within_0.3_eV_of_the_conduction_band_bottom_percent": {"Tl 6p": 53, "Ga 4p": 25, "I 5p": 6, "the rest": 15}, "shares_of_the_highest_filled_state_percent": {"I 5p": 59, "Ga 4s": 28, "Tl 6s": 11, "Tl 6p": 1, "the rest": 2}, "shares_of_the_lowest_empty_state_percent": {"Tl 6p": 54, "Ga 4p": 26, "I 5p": 4, "the rest": 16}}, "structure": {"cell": {"a": 20.808, "b": 4.677, "c": 9.597, "beta": 105.15}, "sites": [["Na", "4i", 0.3321, 0, 0.1654], ["Tl", "2a", 0, 0, 0], ["Tl", "4i", 0.3346, 0, 0.6676], ["Ga", "2c", 0, 0, 0.5], ["I", "4i", 0.1636, 0, 0.6002], ["I", "4i", 0.1725, 0, 0.0685], ["I", "4i", 0.4921, 0, 0.2593]], "relaxed_in": "r²SCAN+rVV10", "starting_structure": "a calculated one from the Alexandria database"}, "ground_state": {"method": "r²SCAN+rVV10", "program": "our DFT code", "energy_above_hull_meV_per_atom": 46, "magnetic_order": "none"}, "notes_on_the_results": {"notes": ["Part of Tl 6p lies far down, among the s bands, which pull its lower mark down to −12.3 eV, and can pull its centre too, which comes out at −3.91 eV, so neither is given as a value.", "Part of Ga 4p lies far down, among the s bands, which pull its lower mark down to −12.4 eV, and can pull its centre too, which comes out at −3.75 eV, so neither is given as a value."]}, "run_times": {"this_property": ["Our DFT code, r²SCAN+rVV10 single point with density of states (12 atoms, 108 k-points, 864-point k-mesh for the density of states): 1.8 min on 16 vCPUs (Intel Xeon)."]}}